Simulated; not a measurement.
{"formula": "Mg7Zn2Al2", "space_group": "C2/m", "property": "orbital make-up of the electronic states", "method": {"name": "r²SCAN, with Löwdin's projections of the states", "program": "our DFT code", "known_error": "In our tests on 61 crystals, our DFT code and VASP agreed within 0.05 eV on a centre and 1 point on a share nine times in ten, but another choice of orbitals often changes a share by 10 to 60% of itself, and typically moves a centre by 0.1 eV, or by 0.3 for an early metal's d and 0.7 for a metal's p."}, "notes": ["Our DFT code projects the states on free atoms' orbitals, made orthogonal by Löwdin's method, and our own script averages over energy, so counts and shares are approximate.", "A shell's centre is the mean energy of the middle 80% of its filled states, over all its element's atoms, and its marks are the means around their 10% and 90% points. Its count includes its share of the bonds, so a formally empty shell has one too.", "In our tests against measurement (in arXiv:1505.05245 and arXiv:2007.11150), r²SCAN put the d states of Zn and Cd 1.6 to 3.2 eV too high.", "Energies are from the Fermi level, and states are counted down to −17 eV. A shell may have gaps between its marks, so its centre is a mean and needn't be a level. Weight in a distant band can pull a mark far out, and the centre too.", "Densities of states are of both spins, and are converged to about 5%, except beside narrow peaks and in dips. Those at the Fermi level are averaged over about 0.1 eV, so beside a steep edge they take in its tail."], "caution": "Some of these results are doubtful; see the notes after them.", "values": {"filled_shells": {"Zn 3d": {"electrons_per_atom": 10.0, "centre_eV": -7.79, "lower_mark_eV": -7.9, "upper_mark_eV": -7.7}, "Al 3p": {"electrons_per_atom": 3.3, "centre_eV": -3.11, "lower_mark_eV": -6.5, "upper_mark_eV": -0.7}}, "states_at_the_fermi_level_per_eV_per_atom": 0.34, "mean_states_per_eV_per_atom_in_ranges_from_the_fermi_level": {"−1.5 to 0 eV": 0.33, "−0.3 to 0 eV": 0.35, "0 to 0.3 eV": 0.36, "0 to 1.5 eV": 0.38}, "shares_at_the_fermi_level_percent": {"Al 3p": 23, "the rest": 76}, "states_at_the_fermi_level_per_eV_per_atom_of_its_element": {"Zn 3d": 0.009, "Al 3p": 0.44}}, "structure": {"cell": {"a": 7.378, "b": 8.287, "c": 7.412, "beta": 107.46}, "sites": [["Mg", "2a", 0, 0, 0], ["Mg", "4i", 0.1476, 0, 0.4173], ["Mg", "8j", 0.2068, 0.3148, 0.1811], ["Zn", "4i", 0.382, 0, 0.1829], ["Al", "4h", 0, 0.3197, 0.5]], "relaxed_in": "r²SCAN", "starting_structure": "a calculated one from the Alexandria database"}, "ground_state": {"method": "r²SCAN", "program": "our DFT code", "energy_above_hull_meV_per_atom": 53, "magnetic_order": "none"}, "notes_on_the_results": {"notes": ["Within 1.5 eV of the Fermi level the density of states, per eV and atom and averaged over about 0.1 eV, is highest (0.43) at +1.20 eV. Within 1.5 eV of the Fermi level it is lowest (0.28) at the lower end of that range.", "The rest of the states lies in shells that aren't named, such as most elements' outer s, or in no orbital, as between the atoms. At the Fermi level it is so large that the named shells are a poor description. Most metals' empty p shells aren't projected on, so their neighbours' counts and shares take in part of that weight."]}, "run_times": {"this_property": ["Our DFT code, r²SCAN single point with density of states (11 atoms, 245 k-points, 1,440-point k-mesh for the density of states): 32 s on 16 vCPUs (AMD EPYC)."]}}